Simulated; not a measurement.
{"title": "HI turning OH into H₂O, on amorphous InGaZnO₄ with 6.9 OH per nm², with its I going to Ga", "sort": "an anion's removal by an acid", "process": "chemical etching, by neutral molecules or atoms in a vacuum, with no ions, light or solvent", "equation": "*Ga + *OH + HI(g) → *Ga–I + H₂O(g)", "notation": "A star marks an atom that is bound to the rest of the solid, a dot a dangling bond, and (g) one molecule or atom in the gas.", "surface": "amorphous InGaZnO₄ with 6.9 OH per nm².", "molecules": ["HI, hydrogen iodide"], "series": [{"series": "A molecule parts over two of the surface's atoms (the proton's relay: none; the surface: amorphous InGaZnO₄ with 6.9 OH per nm²; the atoms to which its halves are drawn: Ga and OH)", "what_changes": "the etchant", "here": "HI"}, {"series": "A molecule parts over two of the surface's atoms (the etchant: HI; the proton's relay: none; the atoms to which its halves are drawn: a cation and OH)", "what_changes": "the surface and its site", "here": "amorphous InGaZnO₄ with 6.9 OH per nm²; Ga and OH"}], "method": {"slab": "The slab was cut from a glass that the learned potential PET-MAD-S 1.6 quenched from the melt, and that r²SCAN+rVV10 relaxed to zero stress. Its lower part is held, and carries three split water molecules. That potential placed the water, and annealed the slab, and r²SCAN+rVV10 then chose among several forms. For this record DFT relaxed all but the 49 held atoms of the slab's 105 (Ga₁₂In₁₂Zn₁₂H₁₄O₅₅), in a periodic cell of 10.83 by 10.76 Å at 88° (1.16 nm²) that is 27.5 Å high.", "dft": "Plane-wave PAW DFT, with a cutoff of 540 eV (around which the plane waves fade out), the Γ point alone, Gaussian smearing of 0.01 eV and a dipole correction. Each gas is one molecule in a box, at the same cutoff. Structures were converged on r²SCAN+rVV10's own forces, to 0.03 eV/Å unless a doubt says otherwise, by our optimiser, in which a learned potential only chooses the next point. Each energy is then a single point with a search for lower electronic states, magnetic ones included. The values in HSE06-D3(BJ), rev-vdW-DF2, RPBE and ωB97M-V are such single points on r²SCAN+rVV10's structures, and not those methods' own minima or saddles. RPBE has no dispersion term, so can put a state that dispersion binds, as it does a large adsorbed molecule, far too high.", "search": "Paths were searched with the potential PET-MAD (PET-MAD-S 1.6, learned from r²SCAN without spin), with D3(BJ) added. From 11 choices of reacting atoms it relaxed 128 poses with the bonds half made, tried to climb from 26 of them to saddles, and drove the bonds from 16 other starts, and found 13 paths, repeats included. The choices were of these sorts: over two bonded atoms; over two atoms that aren't bonded. One of the lowest paths was then tried in DFT. A lower path, or another reaction altogether, may exist. Any barrier between the gas and the path's start wasn't searched for in DFT. Beside those counts, a second search from 40 new starts, with another learned potential, offered DFT two further paths. The lowest product was also sought by a second search, from new starts.", "zero_point_terms": "They are harmonic, from the vibrations of 8 atoms at and around the reacting bonds, with all the others held."}, "known_errors": ["This sort of step hasn't been checked against measurements. Where 17 saddles from the same search were set against experiments, mostly for small molecules on silicon and metals, r²SCAN+rVV10's energy from the gas was off by 0.38 eV on average (70% of their mean size), and too low in 16.", "In a random 44 steps with a whole barrier, a harder search from another seed moved that by a mean 0.04 eV (3%), and lowered no highest saddle by over 0.05 eV, but in two it found only a barrier 0.3 or 0.5 eV (5 or 48%) higher. Of eight with a partial or stray path, it lowered one by 1.05 eV (75% of those barriers' mean). Of 11 with no barrier, it gave a saddle in one. ", "Energies are electronic ones, extrapolated to no smearing, with no zero-point, thermal or entropy terms and no spin–orbit coupling. They hold for this slab and coverage, and the slab's size wasn't varied for this case."], "doubts": ["This is one patch of 1.2 nm² of one glass, whose sites differ from each other and from other patches'."], "reacting_bonds": {"mechanism_searched": "The molecule's I goes to Ga. Its H goes to OH, which leaves as H₂O.", "site_and_mechanism": "over two bonded atoms", "bonds_to_form": ["Ga81–I106", "O66–H107"], "bonds_to_break": ["I106–H107"], "bonds_free_to_break_or_stay": ["O66–Ga81"]}, "outcome": "No barrier was found along this path. DFT followed it downhill to the reacted state. It starts 0.17 eV below the reactants apart, with the gas's nearest atom 2.6 Å from one of the surface's. That took a rough scan of the bonds' lengths out of a shallow minimum, which rose by no more than 0.06 eV. The gas can also stay whole, as the adsorbed complex, and the barrier from that is unknown. The step's largest rise is from the path's end to the products apart.", "values": [{"quantity": "barrier from the path's start to its end", "definition": "No saddle was found, in r²SCAN+rVV10. The other methods didn't test that.", "eV": {"r²SCAN+rVV10": 0.0}}, {"quantity": "largest rise", "definition": "Each method's own largest rise from one state to a later one, between the reactants and the products, among the states that it calculated. In r²SCAN+rVV10 it's from the path's end to the products apart.", "eV": {"r²SCAN+rVV10": 0.71, "HSE06-D3(BJ)": 0.67, "rev-vdW-DF2": 0.64, "RPBE": 0.33, "ωB97M-V": 0.65}, "agreement": "The slab's 4 methods with dispersion span 0.07 eV, or 10% of r²SCAN+rVV10's value.", "zero_point_term_to_add_eV": {"r²SCAN+rVV10": -0.1}}, {"quantity": "adsorption energy", "definition": "The energy of the adsorbed complex less that of the reactants apart. It's negative where the gas binds, before it reacts. Only places near the reacting sites were searched.", "eV": {"r²SCAN+rVV10": -0.48, "HSE06-D3(BJ)": -0.55, "rev-vdW-DF2": -0.38, "RPBE": 0.17, "ωB97M-V": -0.44}, "agreement": "The slab's 4 methods with dispersion agree on the sign, and span 0.17 eV, or 35% of r²SCAN+rVV10's value. RPBE, without dispersion, has the opposite sign to r²SCAN+rVV10.", "zero_point_term_to_add_eV": {"r²SCAN+rVV10": 0.05}}, {"quantity": "reaction energy", "definition": "The energy of the products apart less that of the reactants apart. It's negative where the step releases energy. The surface after was relaxed from this path's end, and may not be in its lowest form.", "eV": {"r²SCAN+rVV10": -0.99, "HSE06-D3(BJ)": -1.17, "rev-vdW-DF2": -0.97, "RPBE": -0.92, "ωB97M-V": -1.01}, "agreement": "The slab's 4 methods with dispersion agree on the sign, and span 0.20 eV, or 20% of r²SCAN+rVV10's value. RPBE, without dispersion, has the same sign as r²SCAN+rVV10.", "zero_point_term_to_add_eV": {"r²SCAN+rVV10": 0.07}}, {"quantity": "reaction energy before anything leaves", "definition": "The energy of the path's end less that of the reactants apart.", "eV": {"r²SCAN+rVV10": -1.7, "HSE06-D3(BJ)": -1.84, "rev-vdW-DF2": -1.61, "RPBE": -1.26, "ωB97M-V": -1.66}, "agreement": "The slab's 4 methods with dispersion agree on the sign, and span 0.23 eV, or 14% of r²SCAN+rVV10's value. RPBE, without dispersion, has the same sign as r²SCAN+rVV10.", "zero_point_term_to_add_eV": {"r²SCAN+rVV10": 0.17}}, {"quantity": "desorption energy of what leaves", "definition": "The energy of the products apart less that of the path's end. It includes the surface's relaxation afterwards, and no barrier to it was searched for.", "eV": {"r²SCAN+rVV10": 0.71, "HSE06-D3(BJ)": 0.67, "rev-vdW-DF2": 0.64, "RPBE": 0.33, "ωB97M-V": 0.65}, "agreement": "The slab's 4 methods with dispersion agree on the sign, and span 0.07 eV, or 10% of r²SCAN+rVV10's value. RPBE, without dispersion, has the same sign as r²SCAN+rVV10.", "zero_point_term_to_add_eV": {"r²SCAN+rVV10": -0.1}}], "notes": ["A separate search over sites and conformers found no product of this equation alone that lies more than 0.05 eV below this path's."], "states": {"about": "All of these are r²SCAN+rVV10's, unless a key names another method. An atom's number is its place in the cell, and a bonded neighbour is any atom within about 1.3 times the sum of the covalent radii, which at a saddle can be a mere contact. Energies count from the surface before the step, with any arriving gas far away. Stiff vibrations are the harmonic ones above 1300 cm⁻¹, of the atoms around the reacting bonds alone. A slab's gap and edges are those of the whole thin slab at its k-points, surface states and underside included, so they aren't the material's own. Where a molecule has no bound empty level, its LUMO is a state of its box. The dipole is the whole cell's, and is positive where its positive end is on top.", "in_order": [{"state": "the surface before the step", "is": "a minimum", "lengths_Å": {"O66–Ga81": 1.78}, "stiff_vibrations_per_cm": [3726], "bonded_neighbours_Å": {"O66": "H102 0.97, Ga81 1.78", "Ga81": "O66 1.78, O79 1.85, O67 1.86, O69 1.90"}, "bader_charges_e": {"O66": -1.24, "Ga81": 1.92}, "gap_eV": {"r²SCAN+rVV10": 1.91, "HSE06-D3(BJ)": 3.06}, "band_edges_from_the_vacuum_eV": {"r²SCAN+rVV10": {"highest_filled": -5.87, "lowest_empty": -3.96}, "HSE06-D3(BJ)": {"highest_filled": -6.7, "lowest_empty": -3.64}}, "dipole_e_Å": -0.32}, {"state": "the arriving gas", "is": "a molecule of HI", "lengths_Å": {"I106–H107": 1.61}, "stiff_vibrations_per_cm": [2322], "bonded_neighbours_Å": {"I106": "H107 1.61", "H107": "I106 1.61"}, "bader_charges_e": {"I106": 0.06, "H107": -0.06}, "homo_lumo_gap_eV": {"r²SCAN+rVV10": 5.62, "HSE06-D3(BJ)": 6.19}}, {"state": "the adsorbed complex", "is": "a minimum off the path, the lowest that was found with the gas whole, which may lie at another site", "energy_eV": -0.48, "lengths_Å": {"I106–H107": 1.63, "I106–H105": 2.57, "I106–O66": 3.06}, "stiff_vibrations_per_cm": [2246, 3620], "bonded_neighbours_Å": {"O66": "H102 0.97, Ga81 1.79", "H105": "O76 0.97", "I106": "H107 1.63", "H107": "I106 1.63"}, "bader_charges_e": {"O66": -1.25, "H105": 0.58, "I106": 0.1, "H107": -0.05, "sum over the atoms from the gas": 0.05}, "gap_eV": {"r²SCAN+rVV10": 1.91, "HSE06-D3(BJ)": 3.06}, "dipole_e_Å": -0.39}, {"state": "the path's start", "is": "no minimum, but the point from which DFT's free relaxation began, as the potential's search placed it", "energy_eV": -0.17, "lengths_Å": {"Ga81–I106": 4.8, "O66–H107": 2.65, "I106–H107": 1.61, "O66–Ga81": 1.79}}, {"state": "the path's end", "is": "a minimum", "energy_eV": -1.7, "lengths_Å": {"Ga81–I106": 2.5, "O66–H107": 0.96, "I106–H107": 3.37, "O66–Ga81": 3.87}, "stiff_vibrations_per_cm": [1656, 3388, 3847], "bonded_neighbours_Å": {"O66": "H107 0.96, H102 0.98", "Ga81": "O67 1.83, O79 1.85, O69 1.88, I106 2.50", "I106": "Ga81 2.50", "H107": "O66 0.96"}, "bader_charges_e": {"O66": -1.22, "Ga81": 1.71, "I106": -0.47, "H107": 0.58}, "gap_eV": {"r²SCAN+rVV10": 1.88, "HSE06-D3(BJ)": 3.02}, "dipole_e_Å": -0.49}, {"state": "the surface after the step", "is": "a minimum", "lengths_Å": {"Ga81–I106": 2.5}, "bonded_neighbours_Å": {"Ga81": "O67 1.83, O79 1.86, O69 1.88, I106 2.50", "I106": "Ga81 2.50"}, "bader_charges_e": {"Ga81": 1.7, "I106": -0.46}, "gap_eV": {"r²SCAN+rVV10": 1.88, "HSE06-D3(BJ)": 3.02}, "band_edges_from_the_vacuum_eV": {"r²SCAN+rVV10": {"highest_filled": -5.96, "lowest_empty": -4.09}, "HSE06-D3(BJ)": {"highest_filled": -6.79, "lowest_empty": -3.77}}, "dipole_e_Å": -0.41}, {"state": "the leaving gas", "is": "a molecule of H₂O", "lengths_Å": {"O66–H107": 0.96}, "stiff_vibrations_per_cm": [1642, 3810, 3913], "bonded_neighbours_Å": {"O66": "H107 0.96, H102 0.96", "H107": "O66 0.96"}, "bader_charges_e": {"O66": -1.14, "H107": 0.57}, "homo_lumo_gap_eV": {"r²SCAN+rVV10": 7.22, "HSE06-D3(BJ)": 7.97}}]}, "structures": {"about": "Positions in Å of the reacting groups and the atoms that hold them, with the vacuum along +z. The minima and saddles are r²SCAN+rVV10's. The slab is periodic in its plane, so two bonded atoms may be printed a cell apart.", "the path's start": "O66 7.10 6.22 17.70; O67 8.36 7.90 15.47; O69 10.31 6.69 16.95; O79 9.09 4.91 15.63; Ga81 8.47 6.40 16.56; H102 6.61 7.05 17.70; I106 8.24 4.79 21.08; H107 7.21 5.77 20.31", "the path's end": "O66 7.80 9.33 18.92; O67 8.30 7.97 15.68; O69 10.31 6.67 16.96; O79 9.13 4.98 15.47; Ga81 8.51 6.36 16.53; H102 7.01 9.33 18.34; I106 6.64 5.62 18.02; H107 7.79 8.48 19.37"}, "run_times": ["search for the step's paths with the learned potential PET-MAD and D3(BJ) (107 atoms): 2,179 s on 16 vCPUs (AMD EPYC).", "starts for a second search with the learned potential PET-MAD and D3(BJ) (107 atoms): 319 s on 8 vCPUs (AMD EPYC).", "searches for saddles and their ends with a learned potential, and not DFT (107 atoms): 129 s on one shared H100.", "single points on a second search's paths with the learned potential PET-MAD and D3(BJ) (107 atoms): 218 s on 4 vCPUs (AMD EPYC).", "r²SCAN+rVV10 relaxation, with the learned potential PET-MAD choosing the steps, 11 runs (104 to 107 atoms): 45 to 238 s each on 16 vCPUs (AMD EPYC, Intel Xeon).", "r²SCAN+rVV10 single point, with a search for lower electronic states, 13 runs (104 to 107 atoms): 54 to 168 s each on 16 vCPUs (AMD EPYC, Intel Xeon).", "r²SCAN+rVV10 relaxation of a molecule in the DFT code, with the learned potential PET-MAD choosing the steps, 2 runs (2 to 3 atoms): 12 to 27 s each on 8 vCPUs (AMD EPYC, Intel Xeon).", "r²SCAN+rVV10 single point of a molecule in the DFT code, with a search for lower electronic states, 2 runs (2 to 3 atoms): 15 to 32 s each on 8 vCPUs (AMD EPYC, Intel Xeon).", "r²SCAN+rVV10 search for saddles and their ends in the DFT code, with the learned potential PET-MAD choosing the steps (107 atoms): 694 s on 16 vCPUs (Intel Xeon).", "search for the lowest product with the learned potential PET-MAD and D3(BJ) (107 atoms): 221 s on 16 vCPUs (AMD EPYC).", "first guesses at the step's saddles with the learned potential PET-MAD and D3(BJ) (107 atoms): 328 s on 16 vCPUs (AMD EPYC).", "relaxations with a learned potential, and not DFT (104 atoms): 25 s on one shared H100.", "checks of the proposed structures with the learned potential PET-MAD and D3(BJ) (107 atoms): 35 s on 8 vCPUs (AMD EPYC).", "relaxations with the learned potential PET-MAD and D3(BJ) (104 atoms): 83 s on 8 vCPUs (AMD EPYC).", "rev-vdW-DF2 single point of a molecule in the DFT code, with a search for lower electronic states, 2 runs (2 to 3 atoms): 14 to 20 s each on 8 vCPUs (AMD EPYC).", "RPBE single point of a molecule in the DFT code, with a search for lower electronic states, 2 runs (2 to 3 atoms): 9 to 12 s each on 8 vCPUs (AMD EPYC).", "HSE06-D3(BJ) single point of a molecule in the DFT code, with a search for lower electronic states, 2 runs (2 to 3 atoms): 14 to 24 s each on 8 vCPUs (AMD EPYC).", "ωB97M-V single point of a molecule in the DFT code, with a search for lower electronic states, 2 runs (2 to 3 atoms): 48 to 68 s each on 8 vCPUs (AMD EPYC).", "rev-vdW-DF2 single point, with a search for lower electronic states (105 atoms): 46 s on 16 vCPUs (AMD EPYC).", "RPBE single point, with a search for lower electronic states (105 atoms): 43 s on 16 vCPUs (AMD EPYC).", "HSE06-D3(BJ) single point, with a search for lower electronic states (105 atoms): 13 s on one H200.", "ωB97M-V single point, with a search for lower electronic states (105 atoms): 23 s on one H200.", "rev-vdW-DF2 single points on 3 structures in the DFT code, with a search for lower electronic states (107 atoms): 430 s on 16 vCPUs (Intel Xeon).", "RPBE single points on 3 structures in the DFT code, with a search for lower electronic states (107 atoms): 127 s on 16 vCPUs (AMD EPYC).", "HSE06-D3(BJ) single points on 3 structures in the DFT code, with a search for lower electronic states (107 atoms): 43 s on one H200.", "ωB97M-V single points on 3 structures in the DFT code, with a search for lower electronic states (107 atoms): 63 s on one H200.", "r²SCAN+rVV10 force constants by finite differences in the DFT code, 4 runs (104 to 107 atoms): 463 to 824 s each on 16 vCPUs (AMD EPYC, Intel Xeon).", "r²SCAN+rVV10 force constants by finite differences in the DFT code, 2 runs (2 to 3 atoms): 31 to 75 s each on 8 vCPUs (AMD EPYC)."]}